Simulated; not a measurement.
{"formula": "SrZn2Sn2", "space_group": "I4/mmm", "property": "orbital make-up of the electronic states", "method": {"name": "r²SCAN, with Löwdin's projections of the states", "program": "our DFT code", "known_error": "In our tests on 61 crystals, our DFT code and VASP agreed within 0.05 eV on a centre and 1 point on a share nine times in ten, but another choice of orbitals often changes a share by 10 to 60% of itself, and typically moves a centre by 0.1 eV, or by 0.3 for an early metal's d and 0.7 for a metal's p."}, "notes": ["Our DFT code projects the states on free atoms' orbitals, made orthogonal by Löwdin's method, and our own script averages over energy, so counts and shares are approximate.", "A shell's centre is the mean energy of the middle 80% of its filled states, over all its element's atoms, and its marks are the means around their 10% and 90% points. Its count includes its share of the bonds, so a formally empty shell has one too.", "In our tests against measurement (in arXiv:1505.05245 and arXiv:2007.11150), r²SCAN put the d states of Zn and Cd 1.6 to 3.2 eV too high.", "Energies are from the Fermi level, and states are counted down to −17 eV. A shell may have gaps between its marks, so its centre is a mean and needn't be a level. Weight in a distant band can pull a mark far out, and the centre too.", "Densities of states are of both spins, and are converged to about 5%, except beside narrow peaks and in dips. Those at the Fermi level are averaged over about 0.1 eV, so beside a steep edge they take in its tail.", "The rest of the states lies in shells that aren't named, such as most elements' outer s, or in no orbital, as between the atoms. Most metals' empty p shells aren't projected on, so their neighbours' counts and shares take in part of that weight.", "The empty d shell of Sr is projected on for the shares, and not for the counts.", "The d shell of Sr is wide enough to take in part of the neighbours' states, so its weight at the Fermi level can be too high.", "These states are calculated without spin–orbit coupling, which would split Sn 5p."], "caution": "The crystal's structure or ground state is in some doubt; see the notes after the results.", "structure": {"cell": {"a": 4.6, "c": 11.45}, "sites": [["Sr", "2a", 0, 0, 0], ["Zn", "4e", 0, 0, 0.3944], ["Sn", "4d", 0, 0.5, 0.25]], "relaxed_in": "r²SCAN", "starting_structure": "a calculated one from the Alexandria database"}, "values": {"filled_shells": {"Zn 3d": {"electrons_per_atom": 10.0, "centre_eV": -7.72, "lower_mark_eV": -8.1, "upper_mark_eV": -7.3}, "Sn 5s": {"electrons_per_atom": 1.7, "centre_eV": -7.32, "lower_mark_eV": -10.2, "upper_mark_eV": -2.6}, "Sn 5p": {"electrons_per_atom": 3.4, "centre_eV": -3.05, "lower_mark_eV": -7.4, "upper_mark_eV": -0.8}}, "states_at_the_fermi_level_per_eV_per_atom": 0.22, "mean_states_per_eV_per_atom_in_ranges_from_the_fermi_level": {"−1.5 to 0 eV": 0.34, "−0.3 to 0 eV": 0.19, "0 to 0.3 eV": 0.23, "0 to 1.5 eV": 0.34}, "shares_at_the_fermi_level_percent": {"Sn 5p": 54, "Sr 4d": 19, "Sn 5s": 10, "Zn 3d": 1, "the rest": 16}, "states_at_the_fermi_level_per_eV_per_atom_of_its_element": {"Sr 4d": 0.21, "Zn 3d": 0.006, "Sn 5s": 0.056, "Sn 5p": 0.3}}, "ground_state": {"method": "r²SCAN", "program": "our DFT code", "energy_above_hull_meV_per_atom": 25, "magnetic_order": "none"}, "notes_on_the_results": {"notes": ["Within 1.5 eV of the Fermi level the density of states, per eV and atom and averaged over about 0.1 eV, is highest (0.67) at +1.30 eV. Within 1.5 eV of the Fermi level it is lowest (0.19) at −0.10 eV.", "The remaining notes are on the crystal's structure and ground state.", "The crystal lies 25 meV per atom above another structure of this formula, one from the Materials Project in space group P2_1/m."]}, "run_times": {"this_property": ["Our DFT code, r²SCAN single point with density of states, 2 runs (5 atoms, 8×8×8 k-mesh, 15×15×15 k-mesh for the density of states): 47 s each on 4 vCPUs (Intel Xeon).", "Of these, the runs added for the analysis of the shells (methods run: r²SCAN) used 3.1 vCPU-minutes.", "Of these, the runs added for the analysis of the Fermi level (methods run: r²SCAN) used 3.1 vCPU-minutes.", "A calculation may also rest on runs that weren't added for it."]}}